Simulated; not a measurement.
{"formula": "Y(BH4)3", "space_group": "Fm-3c", "property": "band gap under pressure", "method": {"name": "r²SCAN, from cells of slightly less and more volume with the shape and atoms relaxed, at 0 K", "program": "dft", "known_error": "In our tests of r²SCAN on nine mostly stiff crystals without moments, the gap's dE/d ln V was on average 1.0 eV from the measured one and its dE/dP 7 meV per GPa, though a soft crystal's error per GPa can be many times that."}, "notes": ["The remaining notes are on the crystal's structure and ground state.", "The gap in r²SCAN is typically 20 to 30% too narrow, by our tests."], "caution": "Some of these results are doubtful; see the notes after them.", "structure": {"cell": {"a": 10.993}, "sites": [["Y", "8b", 0, 0, 0], ["B", "24c", 0.25, 0, 0], ["H", "96i", 0, 0.0927, 0.1886]], "relaxed_in": "r²SCAN", "starting_structure": "a calculated one from the Open Quantum Materials Database"}, "values": {"gap_slope_with_pressure_meV_per_GPa": 8.0, "gap_slope_with_log_volume_eV": -0.25, "least_direct_gap_slope_with_log_volume_eV": -0.25, "hydrostatic_bulk_modulus_GPa": 31.7}, "ground_state": {"method": "r²SCAN", "program": "dft", "energy_above_hull_meV_per_atom": 0, "band_gap_eV": 5.07, "magnetic_order": "none"}, "notes_on_the_results": {"notes": ["With 2% less and more volume (steps of 0.02 in ln V), and the shape and atoms relaxed, the pressure changes by +0.65 and −0.62 GPa, which is a bulk modulus of 31.7 GPa.", "The r²SCAN gap changes by +3 meV when squeezed and by −7 meV when stretched, so dE/d ln V is −0.25 eV and dE/dP is 8.0 meV per GPa. The two sides differ, so that slope is rough.", "The gap stays direct, so the least direct gap has nearly the same slope.", "A slope of under 1 eV in the volume is within the method's error, so even its sign is unsure."]}, "run_times": {"this_property": ["r²SCAN relaxation in a fixed cell, 3 runs (32 atoms, 5×5×5 k-mesh): from 5 s (2 steps) to 7 s (3 steps) on 16 vCPUs (AMD EPYC), summing to 17 s.", "r²SCAN single point with band energies, 3 runs (32 atoms, 3×3×3 k-mesh, bands at 8 k-points): 6 to 8 s each on 4 vCPUs (AMD EPYC), summing to 20 s.", "Together these used 5.9 vCPU-minutes."]}}